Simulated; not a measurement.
{"formula": "C12H30O24Sm2", "space_group": "P-1", "property": "relaxed structure and formation energy", "method": {"name": "r²SCAN+rVV10", "program": "our DFT code", "known_error": "On molecular and organic crystals with hydrogen in our tests, none with a Hubbard U, it put 14 formation energies 0.1 eV per atom below their measured enthalpies, and made volumes 5% too small, on average. Its competing phases and elements may have used any of our builds. Put on one zero, their energies agreed within 0.13 meV per atom in nine of ten, but about one magnetic run in fifty ended in another state."}, "notes": ["The hull is built from a list of measured and predicted phases of these elements, in the same method. Most of those were relaxed by a learned potential and then loosely by DFT, which in a few left the potential's cell as it was.", "The formation energy leaves out zero-point energy, which matters with so much hydrogen.", "An organic compound can lie far above the hull and still keep, since its bonds change only over high barriers.", "The groups are judged by their atoms' distances, and leave out bonds to metals.", "A label such as H1 counts that element's sites, in the structure's order.", "Our list of phases has no other structure of this formula, so none was compared.", "Sm is calculated as trivalent, with its 4f electrons held in the core, so their moment and levels are left out. Its PAW file is pslibrary's, regenerated with an added f projector that was set by agreement with VASP.", "Holding 4f in the core leaves false steps in formation energy from one lanthanide to the next. In our tests against measurement, and relative to La₂O₃, the sesquioxides in plain r²SCAN are bound too weakly by 0.4 eV for each Pr, 0.25 for Nd and 0.1 for Sm, and too strongly by up to 0.1 for Tb to Er and 0.2 for Tm. Gd's and Lu's, with 4f in the valence, are 0.15 and 0.2 too weak on that scale. The steps are smaller in alloys. The energy above the hull mostly cancels these steps. A frozen 4f shell overstates the lanthanides' contraction. In our r²SCAN tests against measured cells, insulators' volumes were typically 2% too large with Pr or Nd and 1 to 2% too small with Dy to Tm, against 0.5% too large with Y, La or Lu. Sm's empty 4f level may really lie below the conduction band, and narrow the gap.", "The gap in r²SCAN+rVV10 is usually too narrow, unless a real 4f level lies inside it."], "values": {"formation_energy_eV_per_atom": -1.126, "energy_above_hull_meV_per_atom": 88, "band_gap_eV": 3.32, "gap_is_direct": false, "least_direct_gap_eV": 3.43, "density_g_per_cm3": 2.23, "volume_Å3_per_atom": 9.42, "magnetic_order_without_4f_moments": "none", "covalent_groups_of_non_metals_per_formula_unit": {"H2O": 12, "C4H2O4": 3}, "dimensions_of_bonding": 2, "is_polar": false, "nearest_neighbours_Å": {"H–O": 0.98, "H–C": 1.09, "C–O": 1.25, "Sm–O": 2.38}, "neighbours": {"Sm": "9 O at 2.38 to 2.57 Å [1 more O at 3.12 Å]", "H1, H2, H3, H4, H7, H8, H9, H12 and H13": "1 O at 0.98 to 0.99 Å, facing 1 O at 1.66 to 1.73 Å (O–H···O 162 to 173°)", "H5, H10 and H14": "1 O at 0.98 Å, facing 1 O at 1.77 to 1.88 Å (O–H···O 159 to 168°)", "H6, H11 and H15": "1 C at 1.09 Å", "C1, C2 and C4": "2 O at 1.25 to 1.27 Å (120 to 123° apart) and 1 C at 1.48 to 1.49 Å", "C3": "1 H at 1.09 Å and 2 C at 1.33 and 1.49 Å (C–C–C 126°)", "C5 and C6": "1 H at 1.09 Å and 2 C at 1.33 to 1.48 Å (C–C–C 122 to 124°)", "O1, O7 and O9": "2 H at 0.98 to 0.99 Å (104 to 107° apart)", "O2, O3, O5, O6, O11 and O12": "1 C at 1.25 to 1.27 Å and 1 Sm at 2.38 to 2.57 Å", "O4, O8 and O10": "2 H at 0.98 to 0.99 Å (105 to 107° apart) and 1 Sm at 2.40 to 2.46 Å"}, "lowest_mixture_of_other_formulas": [{"formula": "H2O", "space_group": "R-3", "share_of_atoms": 0.662, "formation_energy_eV_per_atom": -1.067, "structure_is_from": "the Materials Project"}, {"formula": "Sm2(CO3)3", "space_group": "I2_13", "share_of_atoms": 0.206, "formation_energy_eV_per_atom": -2.465, "structure_is_by_analogy": true}, {"formula": "C", "share_of_atoms": 0.132}], "energy_above_that_mixture_meV_per_atom": 88}, "structure": {"cell": {"a": 6.025, "b": 10.432, "c": 10.996, "alpha": 70.43, "beta": 80, "gamma": 89.15}, "sites": [["Sm", "2i", 0.0071, 0.3723, 0.224], ["H", "2i", 0.029, 0.8981, 0.406], ["H", "2i", 0.076, 1.002, 0.2615], ["H", "2i", 0.1866, 0.6097, 0.4983], ["H", "2i", 0.1775, 0.463, 0.6044], ["H", "2i", 0.1843, 0.2235, 0.6505], ["H", "2i", 0.1654, 0.885, 0.032], ["H", "2i", 0.2239, 0.786, 0.319], ["H", "2i", 0.2816, 0.6601, 0.2752], ["H", "2i", 0.2946, 0.34, 0.4374], ["H", "2i", 0.3406, 0.4441, 0.9096], ["H", "2i", 0.3269, 0.0429, 0.4077], ["H", "2i", 0.4227, 0.2965, 0.632], ["H", "2i", 0.4372, 0.289, 0.3306], ["H", "2i", 0.4504, 0.5146, 0.7635], ["H", "2i", 0.4677, 0.0312, 0.0996], ["C", "2i", 0.1881, 0.6715, 0.0491], ["C", "2i", 0.2589, 0.8647, 0.588], ["C", "2i", 0.2813, 0.8149, 0.0035], ["C", "2i", 0.3463, 0.2244, 0.113], ["C", "2i", 0.3981, 0.9834, 0.4923], ["C", "2i", 0.4845, 0.8612, 0.9323], ["O", "2i", 0.0272, 0.9068, 0.3141], ["O", "2i", 0.0706, 0.8363, 0.5651], ["O", "2i", 0.0941, 0.6321, 0.9745], ["O", "2i", 0.1352, 0.5575, 0.5918], ["O", "2i", 0.1693, 0.1648, 0.1925], ["O", "2i", 0.1941, 0.5978, 0.166], ["O", "2i", 0.2762, 0.3074, 0.6018], ["O", "2i", 0.3071, 0.4765, 0.8207], ["O", "2i", 0.3107, 0.7029, 0.3388], ["O", "2i", 0.323, 0.3546, 0.3422], ["O", "2i", 0.3278, 0.7919, 0.6912], ["O", "2i", 0.3743, 0.3525, 0.0763]], "relaxed_in": "r²SCAN+rVV10", "before_relaxation": {"source": "a measured one from the Crystallography Open Database", "space_group": "P-1", "cell": {"a": 6.15, "b": 10.679, "c": 11.214, "alpha": 69.99, "beta": 79.64, "gamma": 89.74}, "sites": [["Sm", "2i", 0.0041, 0.3694, 0.2236], ["H", "2i", 0.0062, 0.9142, 0.3894], ["H", "2i", 0.0696, 0.9872, 0.2639], ["H", "2i", 0.1654, 0.59, 0.5139], ["H", "2i", 0.1852, 0.48, 0.6118], ["H", "2i", 0.1915, 0.2401, 0.6229], ["H", "2i", 0.2026, 0.8681, 0.0269], ["H", "2i", 0.2485, 0.7727, 0.3128], ["H", "2i", 0.2981, 0.6545, 0.2853], ["H", "2i", 0.3156, 0.3534, 0.4176], ["H", "2i", 0.3367, 0.4523, 0.8973], ["H", "2i", 0.3477, 0.0342, 0.4193], ["H", "2i", 0.3863, 0.2965, 0.644], ["H", "2i", 0.3962, 0.2909, 0.3325], ["H", "2i", 0.4331, 0.5067, 0.7764], ["H", "2i", 0.4689, 0.0577, 0.0853], ["C", "2i", 0.1917, 0.6675, 0.0453], ["C", "2i", 0.2657, 0.8621, 0.5864], ["C", "2i", 0.2911, 0.8067, 0.0028], ["C", "2i", 0.3404, 0.2283, 0.1134], ["C", "2i", 0.402, 0.9825, 0.4917], ["C", "2i", 0.4922, 0.8525, 0.9343], ["O", "2i", 0.0308, 0.9066, 0.3112], ["O", "2i", 0.0814, 0.8348, 0.5637], ["O", "2i", 0.1003, 0.6329, 0.9697], ["O", "2i", 0.1316, 0.5562, 0.5958], ["O", "2i", 0.1684, 0.1673, 0.1921], ["O", "2i", 0.1917, 0.5926, 0.1584], ["O", "2i", 0.2788, 0.3084, 0.6039], ["O", "2i", 0.3048, 0.4807, 0.8222], ["O", "2i", 0.3053, 0.6975, 0.336], ["O", "2i", 0.3126, 0.3515, 0.3427], ["O", "2i", 0.3329, 0.7897, 0.6858], ["O", "2i", 0.3668, 0.3533, 0.077]]}}, "measured": ["Measured at 290 K: a = 6.150 Å, b = 10.679 Å, c = 11.214 Å, α = 69.99°, β = 79.64° and γ = 89.74° (Li and Wu, Acta Crystallographica E, 2010; COD 2228397). The relaxed volume is 5.7% smaller. In the measured cell, the relaxed fractional coordinates put every atom but H within 0.12 Å of its measured place, and every H within 0.30 Å. A measured place of H is often rough, above all where it was found with X-rays, which hardly see H and put it too near the atom that it is bonded to."], "notes_on_the_results": {"notes": ["DFT reaches this structure both by itself and after a learned potential has taken the relaxation's first steps. No distortion of lower symmetry was looked for, except any that an order of spins or orbitals brings, so the crystal may be unstable against one.", "Its volume ends 6% smaller than in the measured structure from which it began. The calculation leaves out thermal and zero-point expansion.", "The strongest bonds, judged by their lengths, form layers and separate H₂O groups, and the shortest contact between those is H–O at 1.67 Å. Between atoms other than H it is O–O at 2.65 Å.", "The formation energy is relative to rhombohedral Sm, H₂ molecules, graphite and O₂ molecules.", "No moments survive from a start with parallel spins.", "The band gap is indirect, from the zone-boundary point k = (0, 0.5, 0.5) to the zone-boundary point k = (0.5, −0.5, 0). The least direct gap lies at the zone-boundary point k = (0.5, 0, 0). Here k is in the reciprocal axes of the conventional cell."]}, "run_times": {"relaxation_and_ground_state": ["The learned potential PET-OMat, first guess at the structure, which DFT may not use (68 atoms): 59 s on 4 vCPUs (AMD EPYC).", "Our DFT code, r²SCAN+rVV10 single point, 2 runs (68 atoms, 16 k-points, spin-polarised): 14 to 25 s each on 16 vCPUs (AMD EPYC).", "Our DFT code, r²SCAN+rVV10 relaxation, 3 runs (68 atoms): from 26 s (12 k-points, 11 steps) to 42 s (16 k-points, 12 steps) on 16 vCPUs (AMD EPYC), summing to 98 s.", "Our DFT code, r²SCAN+rVV10 single point with band energies, 2 runs (68 atoms, 16 k-points): 21 s (bands at 37 k-points) and 42 s (bands at 81 k-points) on 16 vCPUs (AMD EPYC).", "Together these used 57 vCPU-minutes."]}}